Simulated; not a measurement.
{"formula": "MgScO(BO3)", "space_group": "Pnma", "property": "phonon spectrum", "method": {"name": "harmonic phonons by finite displacements in r²SCAN", "program": "The DFT code for the forces and phonopy 4.13 for the interpolation, with our own scripts for the force constants and sums", "known_error": "In our tests of r²SCAN on insulators without moments, the highest optical frequency at Γ, without any longitudinal shift, was typically 1.3% from the measured one (91 crystals) and the entropy at 298 K 1.2% (62), with nine in ten within about 6 and 4%, but one soft polar mode was 30% too low."}, "notes": ["The force constants are from frozen waves at 12 distinct wavevectors, on a superlattice that is at least 12 Å across.", "The LO–TO splitting is from Born charges and ε∞ found by perturbation theory with r²SCAN.", "The optical frequencies at Γ are without the shift of the longitudinal modes.", "The sums over the modes are given whether or not the crystal survives to each temperature, and leave out anharmonicity and thermal expansion.", "An instability between the calculated wavevectors could be missed, as could a weak one to a uniform strain.", "The Debye temperature is that of a Debye spectrum with the same mean frequency, and can lie far from the usual one, which rests on the sound waves.", "The dispersion's lines are in the reciprocal axes of the conventional cell, and run from Γ up to the wave that doubles the primitive cell. A point with * is interpolated, which is least sure for the lowest branches, and can make a real mode imaginary. At ζ = 0 the longitudinal modes have their shift for that direction.", "Wavevectors q are in the reciprocal axes of the conventional cell.", "The remaining notes are on the crystal's structure and ground state.", "The gap in r²SCAN is typically 20 to 30% too narrow, by our tests."], "caution": "The crystal's structure or ground state is in some doubt; see the notes after the results.", "values": {"has_imaginary_modes": false, "highest_frequency_cm-1": 1428, "optical_frequencies_at_gamma_cm-1": [102, 133, 136, 141, 145, 151, 159, 174, 177, 179, 181, 183, 186, 192, 196, 205, 221, 228, 229, 238, 240, 241, 249, 253, 264, 267, 289, 296, 301, 330, 334, 334, 335, 336, 336, 344, 347, 391, 392, 392, 394, 402, 414, 417, 429, 483, 485, 487, 494, 509, 521, 525, 526, 549, 595, 599, 601, 614, 623, 628, 638, 666, 666, 667, 680, 728, 729, 729, 729, 946, 948, 949, 958, 1213, 1220, 1242, 1315, 1325, 1350, 1354, 1375], "highest_longitudinal_frequency_at_gamma_cm-1": 1428, "frequencies_at_zone_boundary_cm-1": {"q = (1/2, 0, 0)": [62, 62, 97, 97, 127, 127, 134, 134, 159, 159, 165, 165, 176, 176, 186, 186, 189, 189, 216, 216, 228, 228, 239, 239, 252, 252, 262, 262, 265, 265, 294, 294, 332, 332, 335, 335, 341, 341, 362, 362, 390, 390, 402, 402, 416, 416, 441, 441, 483, 483, 484, 484, 525, 525, 529, 529, 600, 600, 610, 610, 618, 618, 637, 637, 657, 657, 686, 686, 729, 729, 729, 729, 947, 947, 955, 955, 1216, 1216, 1294, 1294, 1329, 1329, 1407, 1407], "q = (0, 0, 1/2)": [68, 68, 101, 101, 116, 116, 128, 128, 169, 169, 185, 185, 192, 192, 194, 194, 205, 205, 208, 208, 220, 220, 226, 226, 253, 253, 258, 258, 291, 291, 303, 303, 327, 327, 331, 331, 336, 336, 347, 347, 364, 364, 385, 385, 422, 422, 442, 442, 484, 484, 500, 500, 525, 525, 561, 561, 583, 583, 604, 604, 616, 616, 637, 637, 666, 666, 670, 670, 729, 729, 729, 729, 946, 946, 954, 954, 1232, 1232, 1316, 1316, 1325, 1325, 1386, 1386], "q = (1/2, 0, 1/2)": [73, 73, 106, 106, 119, 119, 128, 128, 170, 170, 174, 174, 183, 183, 193, 193, 205, 205, 209, 209, 226, 226, 247, 247, 254, 254, 256, 256, 275, 275, 278, 278, 332, 332, 334, 334, 335, 335, 341, 341, 370, 370, 395, 395, 427, 427, 458, 458, 484, 484, 503, 503, 524, 524, 525, 525, 596, 596, 597, 597, 619, 619, 638, 638, 667, 667, 674, 674, 729, 729, 729, 729, 949, 949, 952, 952, 1232, 1232, 1293, 1293, 1322, 1322, 1406, 1406], "q = (0, 1/2, 0)": [104, 104, 127, 127, 198, 198, 198, 198, 207, 207, 224, 224, 237, 237, 244, 244, 260, 260, 264, 264, 279, 279, 280, 280, 284, 284, 296, 296, 326, 326, 333, 333, 344, 344, 355, 355, 371, 371, 383, 383, 402, 402, 404, 404, 415, 415, 425, 425, 449, 449, 457, 457, 544, 544, 552, 552, 584, 584, 594, 594, 604, 604, 636, 636, 643, 643, 661, 661, 786, 786, 789, 789, 932, 932, 945, 945, 1206, 1206, 1225, 1225, 1286, 1286, 1287, 1287], "q = (1/2, 1/2, 0)": [116, 116, 116, 116, 202, 202, 202, 202, 214, 214, 214, 214, 242, 242, 242, 242, 259, 259, 259, 259, 281, 281, 281, 281, 298, 298, 298, 298, 324, 324, 324, 324, 350, 350, 350, 350, 367, 367, 367, 367, 404, 404, 404, 404, 427, 427, 427, 427, 452, 452, 452, 452, 549, 549, 549, 549, 590, 590, 590, 590, 612, 612, 612, 612, 658, 658, 658, 658, 787, 787, 787, 787, 939, 939, 939, 939, 1216, 1216, 1216, 1216, 1286, 1286, 1286, 1286], "q = (0, 1/2, 1/2)": [119, 119, 138, 138, 198, 198, 198, 198, 216, 216, 221, 221, 225, 225, 242, 242, 251, 251, 265, 265, 272, 272, 286, 286, 309, 309, 309, 309, 317, 317, 336, 336, 345, 345, 351, 351, 363, 363, 366, 366, 381, 381, 411, 411, 421, 421, 427, 427, 448, 448, 463, 463, 542, 542, 552, 552, 586, 586, 600, 600, 603, 603, 640, 640, 641, 641, 659, 659, 786, 786, 788, 788, 932, 932, 945, 945, 1206, 1206, 1225, 1225, 1286, 1286, 1287, 1287], "q = (1/2, 1/2, 1/2)": [130, 130, 130, 130, 198, 198, 198, 198, 221, 221, 221, 221, 237, 237, 237, 237, 255, 255, 255, 255, 282, 282, 282, 282, 308, 308, 308, 308, 327, 327, 327, 327, 347, 347, 347, 347, 358, 358, 358, 358, 395, 395, 395, 395, 428, 428, 428, 428, 457, 457, 457, 457, 546, 546, 546, 546, 594, 594, 594, 594, 614, 614, 614, 614, 656, 656, 656, 656, 787, 787, 787, 787, 939, 939, 939, 939, 1216, 1216, 1216, 1216, 1286, 1286, 1286, 1286]}, "dispersion_cm-1": {"(ζ, 0, 0)": {"ζ = 0": [0, 0, 0, 102, 133, 136, 141, 145, 151, 160, 174, 177, 179, 181, 183, 185, 192, 196, 205, 221, 228, 229, 238, 240, 241, 249, 254, 264, 267, 289, 296, 301, 330, 334, 334, 335, 336, 336, 347, 376, 391, 392, 392, 402, 413, 414, 429, 453, 483, 485, 487, 494, 509, 525, 526, 544, 595, 599, 601, 614, 623, 628, 634, 638, 666, 666, 667, 680, 728, 729, 729, 729, 946, 949, 950, 958, 1213, 1220, 1289, 1315, 1325, 1350, 1354, 1428], "ζ = 1/4*": [32, 51, 80, 89, 133, 134, 135, 137, 144, 152, 166, 174, 178, 182, 185, 190, 192, 210, 219, 220, 227, 228, 229, 239, 240, 246, 264, 265, 266, 268, 289, 309, 330, 333, 334, 336, 338, 340, 349, 372, 388, 392, 397, 408, 409, 417, 432, 449, 483, 484, 485, 488, 515, 525, 526, 540, 596, 603, 603, 613, 619, 624, 635, 638, 658, 662, 679, 684, 728, 729, 729, 729, 946, 949, 951, 957, 1214, 1219, 1288, 1311, 1321, 1337, 1381, 1423], "ζ = 1/2": [62, 62, 97, 97, 127, 127, 134, 134, 159, 159, 165, 165, 176, 176, 186, 186, 189, 189, 216, 216, 228, 228, 239, 239, 252, 252, 262, 262, 265, 265, 294, 294, 332, 332, 335, 335, 341, 341, 362, 362, 390, 390, 402, 402, 416, 416, 441, 441, 483, 483, 484, 484, 525, 525, 529, 529, 600, 600, 610, 610, 618, 618, 637, 637, 657, 657, 686, 686, 729, 729, 729, 729, 947, 947, 955, 955, 1216, 1216, 1294, 1294, 1329, 1329, 1407, 1407]}, "(0, ζ, 0)": {"ζ = 0": [0, 0, 0, 102, 133, 136, 141, 145, 151, 159, 174, 179, 181, 183, 185, 192, 195, 205, 213, 221, 228, 229, 238, 240, 241, 249, 253, 267, 275, 289, 296, 301, 330, 334, 335, 336, 336, 343, 347, 373, 391, 392, 392, 394, 402, 414, 417, 429, 485, 487, 494, 509, 521, 525, 526, 549, 595, 599, 601, 614, 621, 623, 628, 638, 666, 666, 667, 680, 728, 729, 729, 793, 946, 948, 949, 958, 1213, 1220, 1242, 1315, 1325, 1350, 1354, 1375], "ζ = 1/4": [105, 106, 120, 123, 132, 158, 178, 186, 190, 193, 196, 206, 208, 219, 228, 232, 233, 243, 250, 257, 258, 263, 264, 268, 280, 285, 293, 300, 305, 307, 310, 313, 314, 319, 337, 343, 356, 361, 364, 378, 392, 392, 394, 400, 402, 402, 411, 419, 454, 462, 466, 467, 533, 536, 557, 570, 580, 582, 600, 602, 618, 618, 620, 644, 649, 660, 661, 680, 763, 763, 765, 790, 937, 942, 945, 954, 1206, 1214, 1227, 1279, 1296, 1308, 1320, 1327], "ζ = 1/2": [104, 104, 127, 127, 198, 198, 198, 198, 207, 207, 224, 224, 237, 237, 244, 244, 260, 260, 264, 264, 279, 279, 280, 280, 284, 284, 296, 296, 326, 326, 333, 333, 344, 344, 355, 355, 371, 371, 383, 383, 402, 402, 404, 404, 415, 415, 425, 425, 449, 449, 457, 457, 544, 544, 552, 552, 584, 584, 594, 594, 604, 604, 636, 636, 643, 643, 661, 661, 786, 786, 789, 789, 932, 932, 945, 945, 1206, 1206, 1225, 1225, 1286, 1286, 1287, 1287]}, "(0, 0, ζ)": {"ζ = 0": [0, 0, 0, 102, 133, 136, 141, 145, 151, 159, 177, 179, 181, 183, 183, 192, 196, 205, 220, 221, 228, 229, 238, 240, 241, 249, 253, 264, 267, 290, 296, 312, 330, 334, 334, 335, 336, 336, 343, 347, 391, 392, 394, 395, 414, 417, 429, 441, 483, 485, 487, 494, 521, 525, 526, 549, 586, 599, 601, 614, 623, 623, 628, 642, 666, 667, 667, 680, 728, 729, 729, 729, 946, 948, 949, 958, 1213, 1242, 1306, 1315, 1325, 1350, 1375, 1388], "ζ = 1/4*": [35, 51, 77, 94, 126, 128, 131, 147, 155, 159, 174, 177, 184, 187, 193, 199, 199, 201, 214, 220, 227, 227, 236, 244, 244, 248, 260, 261, 265, 293, 299, 314, 322, 330, 332, 335, 336, 338, 340, 347, 370, 383, 390, 395, 414, 418, 438, 443, 483, 484, 492, 497, 525, 526, 538, 560, 580, 596, 598, 610, 614, 631, 631, 640, 665, 666, 667, 677, 728, 729, 729, 729, 946, 948, 950, 957, 1220, 1239, 1309, 1317, 1322, 1339, 1381, 1388], "ζ = 1/2": [68, 68, 101, 101, 116, 116, 128, 128, 169, 169, 185, 185, 192, 192, 194, 194, 205, 205, 208, 208, 220, 220, 226, 226, 253, 253, 258, 258, 291, 291, 303, 303, 327, 327, 331, 331, 336, 336, 347, 347, 364, 364, 385, 385, 422, 422, 442, 442, 484, 484, 500, 500, 525, 525, 561, 561, 583, 583, 604, 604, 616, 616, 637, 637, 666, 666, 670, 670, 729, 729, 729, 729, 946, 946, 954, 954, 1232, 1232, 1316, 1316, 1325, 1325, 1386, 1386]}}, "density_of_states": {"bin_width_cm-1": 100, "percent_of_modes": [1, 12, 21, 17, 10, 8, 11, 5, 0, 5, 0, 0, 6, 3, 0]}, "mean_frequency_cm-1": 497, "mean_frequency_by_element_cm-1": {"Mg": 314, "Sc": 291, "B": 902, "O": 493}, "debye_temperature_of_the_mean_frequency_K": 953, "widest_gap_cm-1": 246, "branch_groups": [{"branches": 68, "range_cm-1": [0, 686], "kinetic_energy_percent": {"O": 60, "Mg": 18, "Sc": 18}}, {"branches": 4, "range_cm-1": [728, 793], "kinetic_energy_percent": {"B": 74, "O": 25}}, {"branches": 4, "range_cm-1": [932, 958], "kinetic_energy_percent": {"O": 99}}, {"branches": 8, "range_cm-1": [1204, 1428], "kinetic_energy_percent": {"B": 72, "O": 27}}], "zero_point_energy_meV_per_atom": 92.4, "vibrational_free_energy_meV_per_atom": {"50 K": 92, "100 K": 92, "200 K": 86, "298 K": 75, "600 K": 8, "1000 K": -132}, "vibrational_entropy_J_per_K_mol_atoms": {"50 K": 0.4, "100 K": 2.4, "200 K": 8.4, "298 K": 14.1, "600 K": 27.6, "1000 K": 39.2}, "isochoric_heat_capacity_J_per_K_mol_atoms": {"50 K": 1.2, "100 K": 5.2, "200 K": 12.2, "298 K": 16.3, "600 K": 21.6, "1000 K": 23.6}, "isochoric_specific_heat_at_298_K_J_per_g_K": 0.794, "mean_on_site_force_constant_N_per_m": {"Mg": 158, "Sc": 283, "B": 621, "O": 303}, "rms_displacement_along_one_axis_at_298_K_Å": {"Mg": 0.075, "Sc": 0.068, "B": 0.069, "O": 0.079}, "rms_displacement_along_one_axis_at_0_K_Å": {"Mg": 0.051, "Sc": 0.041, "B": 0.051, "O": 0.055}, "rms_displacement_by_axis_at_298_K_Å": {"Mg": {"a": 0.071, "b": 0.079, "c": 0.074}, "Sc": {"a": 0.066, "b": 0.062, "c": 0.077}, "B": {"a": 0.069, "b": 0.074, "c": 0.065}, "O": {"a": 0.073, "b": 0.087, "c": 0.077}}}, "structure": {"cell": {"a": 9.483, "b": 3.23, "c": 9.336}, "sites": [["Mg", "4c", 0.0961, 0.25, 0.1889], ["Sc", "4c", 0.112, 0.25, 0.5887], ["B", "4c", 0.1785, 0.25, 0.8759], ["O", "4c", 0.0139, 0.25, 0.3878], ["O", "4c", 0.0367, 0.25, 0.8502], ["O", "4c", 0.234, 0.25, 0.0129], ["O", "4c", 0.2655, 0.25, 0.756]], "relaxed_in": "r²SCAN", "starting_structure": "a calculated one from the Open Quantum Materials Database"}, "ground_state": {"method": "r²SCAN", "program": "dft", "energy_above_hull_meV_per_atom": 0, "magnetic_order": "none"}, "notes_on_the_results": {"notes": ["The zone's boundary is listed only where a wave doubles the cell. The softest mode there has 45% of its kinetic energy on O, 33% on Sc and 17% on Mg, and moves the atoms mostly along b.", "The remaining notes are on the crystal's structure and ground state.", "Learned potentials relaxed some other structures of this formula and put them higher, and DFT didn't calculate them, so one may still be lower."]}, "run_times": {"this_property": ["r²SCAN single point, 29 runs (28 atoms, 32 k-points): 19 to 27 s each on 4 vCPUs (AMD EPYC), summing to 11 min.", "r²SCAN single point, 130 runs: from 9 s (56 atoms, 16 k-points) to 37 s (112 atoms, 8 k-points) on 16 vCPUs (AMD EPYC), summing to 39 min.", "r²SCAN DFPT permittivity and Born charges with their ground state (28 atoms, 32 k-points, further k-points of its own for the field's response): 12 s on 16 vCPUs (AMD EPYC).", "phonopy, phonon spectrum and thermal properties from given force constants (28 atoms): 5 s on 4 vCPUs (AMD EPYC).", "phonopy, phonon density of states from given force constants (28 atoms): 2 s on 4 vCPUs (AMD EPYC).", "phonopy, phonon dispersion from given force constants (28 atoms): 2 s on 4 vCPUs (AMD EPYC).", "Together these used 11 vCPU-hours."]}}